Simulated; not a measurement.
{"step": "Al(C2H5)(EtCp)* → Al(EtCp)* + C2H5*", "abbreviations": {"EtCp": "ethylcyclopentadienyl, C7H9"}, "face": "CoAl(110)", "about": "Part of a network of reactions for the thermal atomic layer deposition of CoAl on itself. The slab was cut from the crystal at rev-vdW-DF2's lattice (a = 2.839 Å), and is 6.2 Å thick, with its lowest 50% of atoms held and Al and Co outermost. It's the face that NiAl and RhAl have lowest in rev-vdW-DF2, and its surface energy is 5% above that of CoAl's own lowest, (210), at the middle of the film's range of chemical potentials. In rev-vdW-DF2's tests of this slab with Cl, CO and an adatom, a finer k-mesh than the energies' moved an energy of adsorption by up to 0.02 eV (0.8%), a wider cell (where the site was the same) by 0.006 eV (0.3%), and more held layers by 0.04 eV (1.9%), where the percentages are of those energies' mean size. The clean slab has no moment in rev-vdW-DF2, but r²SCAN+rVV10 has a magnetic state that is 41 meV an atom lower, which isn't used.", "method": "Plane-wave PAW DFT in our DFT code. rev-vdW-DF2 made the structures and vibrations, from starts that learned potentials proposed, and r²SCAN+rVV10, optB88-vdW and RPBE are single points on those structures. optB88-vdW is close kin to rev-vdW-DF2, so their agreement shows little, and RPBE has no dispersion, so it binds large fragments too weakly. A star marks what is adsorbed. Each fragment is alone in its cell on a clean face, where a film that grows is crowded and rough. Energies are electronic, with no zero-point energy unless they say so. The slab is Al56Co56, with its lowest 56 atoms held, in a cell of 1.60 nm² by 25 Å, with a dipole correction. Its k-mesh is 2×2 shifted for structures and 2×2 shifted for energies, which are extrapolated from a Gaussian smearing of 0.2 eV. Each energy had a search for lower electronic states. rev-vdW-DF2's also tested for a magnet, and the other methods have spin only where it found one. Wavenumbers are with the slab held still, so by the reduced mass the stretch of a bond to one of its atoms is too low, by up to about half where that atom is much the lighter. Reactants and products are each at their lowest found, and apart, from runs that aren't among those timed here. Atoms count as bonded within 1.22 times the sum of their covalent radii plus 0.1 Å, and hollows of different stacking aren't told apart.", "search": "The learned potential PET-MAD began 18 scans and 40 guesses with the bonds half made, and refined the lowest, which it also tried at 24 other places. Another learned potential climbed from 32 copies of the lowest tops. DFT tried 2 of the lowest paths, and a lower one may exist. Moves between sites and conformers are taken to be faster than the step. One calculator jumped between all these structures, which is the likely cause of any warning on its trajectory's energy.", "known_errors": ["Against 15 barriers of small molecules on Ru, Rh, Ir and NiAl, derived from measurements (three are those of functionals that match molecular beams, one of them RPBE), the mean absolute error was 0.41 eV (46% of the mean size) in rev-vdW-DF2, 0.50 (55%) in r²SCAN+rVV10, 0.35 (39%) in optB88-vdW and 0.16 (18%) in RPBE. On average rev-vdW-DF2 put the 7 from the gas 0.56 eV (77%) too low, the 5 splittings on the surface 0.29 eV (31%) too low and the 3 recombinations 0.28 eV (22%) too high. In rev-vdW-DF2, 29 differences between them of over 0.2 eV (0.87 on average) were 58% off, and 86% had the right sign. So rev-vdW-DF2 missed our pass mark (0.2 eV and 25%, with differences under 50% off and 85% right in sign). RPBE met it. Trends between faces are barely tested. No measured case had a halogen, a precursor or a large ligand, or was on Mo or a silicide.", "In all 26 whole reactions that were checked against tabulated enthalpies (of metal halides, carbonyls and RuO₄), all four methods put the way from the gaseous precursor to the film too far uphill, by a mean 1.6 to 1.9 eV a molecule (47% to 57% of the mean size). Their spread doesn't show this error, and how it's shared among the steps is unknown.", "A random 162 steps were searched again on PET-MAD alone, about three times as hard and from another seed. In rev-vdW-DF2 its top was over 0.1 eV lower (about 14% of a typical barrier) in 24, and that much higher in 11. Only 10 of the lower ones were converged saddles that lead to the products, and those were at most 0.5 eV lower.", "As a test of the program alone, VASP made r²SCAN+rVV10 single points on the same structures for 1099 steps of smaller fragments without spin. Its barriers differed from our DFT code's by a mean 0.004 eV (0.6% of their mean size), and by at most 0.03."], "outcome": "The top is a saddle that was converged on DFT's forces, with a negative curvature along its mode. DFT relaxations from its two sides gave the structures before and after it. Those could stop at 0.05 eV/Å, so either may be a shelf and no true minimum.", "top_above_the_reactants_eV": {"r²SCAN+rVV10": 1.27, "optB88-vdW": 1.32, "RPBE": 1.51}, "reaction_energy_eV": {"rev-vdW-DF2": 0.28, "r²SCAN+rVV10": 0.31, "optB88-vdW": 0.19, "RPBE": -0.3, "range": "0.61 eV, 226% of their mean size (0.12 eV without RPBE)", "signs": "differ, but only by RPBE's"}, "rates": {"about": "By transition-state theory, at kT/h over the highest in free energy of the top and the two sides, with no tunnelling, diffusion or count of equivalent paths. Where two fragments meet, a constant is per site, and is to be multiplied by both coverages. The adsorbate's atoms vibrate harmonically on a rigid slab, with imaginary modes and those under 50 cm⁻¹ raised to that, which understates the entropy of what is loosely bound.", "°C": [200, 300, 400], "forward": {"rev-vdW-DF2_zero_point_change_to_the_top_eV": -0.01, "rev-vdW-DF2_prefactor_over_the_top_at_300_°C_per_s": "4.4e+11", "log10_rate_constant_per_s": {"rev-vdW-DF2": [-1.4, 0.8, 2.4], "r²SCAN+rVV10": [-1.7, 0.6, 2.2], "optB88-vdW": [-2.3, 0.1, 1.8], "RPBE": [-4.3, -1.5, 0.4], "range": [2.9, 2.3, 2.0], "range_without_RPBE": [0.9, 0.7, 0.6]}}, "backward": {"rev-vdW-DF2_zero_point_change_to_the_top_eV": -0.04, "rev-vdW-DF2_prefactor_over_the_top_at_300_°C_per_s": "3.7e+10", "log10_rate_constant_per_s": {"rev-vdW-DF2": [0.8, 2.5, 3.7], "r²SCAN+rVV10": [0.9, 2.5, 3.7], "optB88-vdW": [-1.0, 1.0, 2.4], "RPBE": [-8.2, -5.0, -2.7], "range": [9.1, 7.5, 6.4], "range_without_RPBE": [1.9, 1.5, 1.3]}}}, "in_rev-vdW-DF2": {"apart": {"Al(C2H5)(EtCp)*": "Al to 2 Al and 2 Co; C to 1 Co (×2); C to 1 Al and 1 Co (×2); C to 1 Al", "Al(EtCp)*": "Al to 2 Al and 2 Co", "C2H5*": "C to 1 Al and 2 Co"}, "along_the_path": {"before": {"eV_against_the_top_on_the_structures_mesh": -1.2, "parting_Al1–C2_Å": 1.98, "bonded": "Al to 2 Al and 2 Co; C to 1 Co (×3); C to 1 Al; C to 1 Al and 1 Co"}, "top": {"eV_against_the_top_on_the_structures_mesh": 0.0, "parting_Al1–C2_Å": 2.59, "bonded": "Al to 2 Al and 2 Co; C to 1 Co (×4); C to 1 Al; C to 1 Al and 1 Co"}, "after": {"eV_against_the_top_on_the_structures_mesh": -0.19, "parting_Al1–C2_Å": 3.15, "bonded": "Al to 2 Al and 2 Co; C to 1 Al and 2 Co; H to 1 Co; C to 1 Co (×3); C to 1 Al and 1 Co"}}, "at_the_top": {"bonds_to_the_slab_Å": {"Al1–Co(s)": [2.3, 2.36], "Al1–Al(s)": [2.51, 2.99], "C2–Co(s)": [2.14], "C16–Co(s)": [2.1], "C17–Co(s)": [2.09], "C19–Al(s)": [2.54], "C21–Co(s)": [2.08], "C23–Co(s)": [2.08], "C23–Al(s)": [2.47]}, "own_bonds_Å": {"C2–C5": 1.55, "C9–C13": 1.53, "C13–C16": 1.53, "C16–C17": 1.45, "Al1–C19": 2.08, "C17–C19": 1.53, "C19–C21": 1.53, "C16–C23": 1.51, "C21–C23": 1.45}, "bader_charge_e": -0.37, "bader_charges_e": {"Al1": 1.53, "C2": -0.33, "C5": -0.03, "C9": 0.02, "C13": 0.04, "C16": -0.19, "C17": -0.21, "C19": -0.64, "C21": -0.19, "C23": -0.27}, "work_function_eV": {"clean": 5.01, "with_it": 3.97}, "d_band_centre_of_the_bonded_atoms_when_clean_eV": -0.72, "largest_move_of_a_slab_atom_Å": 0.23, "wavenumbers_cm-1": "108i 74 83 100 128 153 172 187 191 225 242 275 279 300 326 334 338 354 379 447 554 569 584 622 733 758 813 834 866 880 909 916 938 958 961 976 989 1022 1034 1053 1084 1134 1168 1180 1224 1243 1268 1273 1310 1336 1345 1353 1361 1398 1419 1432 1444 1462 2649 2681 2807 2815 2861 2891 2906 2949 2978 3010 3012 3028 3030 3033", "structure_Å": "Al1 0.00 0.00 1.67; C2 -2.48 -0.72 1.90; H3 -3.16 0.15 2.03; H4 -3.17 -1.61 1.86; C5 -1.81 -0.85 3.29; H6 -1.27 -1.79 3.43; H7 -2.56 -0.75 4.09; H8 -1.09 -0.01 3.53; C9 5.15 -2.40 3.30; H10 6.00 -2.84 3.84; H11 4.65 -1.70 3.98; H12 5.56 -1.81 2.46; C13 4.20 -3.49 2.82; H14 4.78 -4.31 2.34; H15 3.72 -3.96 3.70; C16 3.07 -3.03 1.91; C17 2.58 -1.66 1.92; H18 3.19 -0.90 2.39; C19 1.09 -1.66 2.29; H20 1.05 -1.58 3.40; C21 0.66 -3.08 1.91; H22 -0.23 -3.49 2.40; C23 1.85 -3.91 1.83; H24 1.88 -4.89 2.32; Al(s) -1.47 1.96 -0.03; Al(s) 0.88 -1.39 -0.23; Co(s) -1.54 -0.58 -0.02; Co(s) 0.84 1.12 -0.15; Co(s) 3.18 -2.18 -0.01; Co(s) 0.91 -3.79 -0.02; Al(s) 3.21 -4.68 -0.08"}}, "notes": ["Whatever has over nine atoms other than H is in a wider cell than the rest. Each energy is taken against its own cell's clean slab."], "doubts": ["Some of these results are doubtful; see the notes after them."], "notes_on_the_results": {"doubts": ["Al(C2H5)(EtCp)* had the program's warning on its electronic state: unconfirmed nonmagnetic state.", "Al(C2H5)(EtCp)* has a ring that lies on the slab, and holds its Al by only one carbon, so it's well on the way to splitting."]}, "run_times": ["a search for a fragment's poses with the learned potential PET-MAD (136 atoms): 1,410 s on 16 vCPUs (AMD EPYC).", "a search for a step's saddles with the learned potential PET-MAD (136 atoms): 1,990 s on 16 vCPUs (AMD EPYC).", "rev-vdW-DF2 search for a saddle and its ends in our DFT code, with the learned potential PET-MAD choosing the steps, 2 runs (136 atoms): 519 to 910 s each on 16 vCPUs (AMD EPYC, Intel Xeon).", "rev-vdW-DF2 relaxation of a slab in our DFT code (112 atoms): 90 s on 16 vCPUs (AMD EPYC).", "rev-vdW-DF2 single point on a slab in our DFT code, with a search for lower electronic states, 3 runs (112 to 136 atoms): 39 to 1,144 s each on 16 vCPUs (AMD EPYC).", "r²SCAN+rVV10 single point on a slab in our DFT code, with a search for lower electronic states, 2 runs (112 to 136 atoms): 196 to 229 s each on 16 vCPUs (AMD EPYC).", "optB88-vdW single point on a slab in our DFT code, with a search for lower electronic states, 2 runs (112 to 136 atoms): 59 to 104 s each on 16 vCPUs (AMD EPYC, Intel Xeon).", "RPBE single point on a slab in our DFT code, with a search for lower electronic states, 2 runs (112 to 136 atoms): 37 to 91 s each on 16 vCPUs (AMD EPYC, Intel Xeon).", "searches for saddles and their ends with a learned potential, and not DFT (136 atoms): 28 s on one shared H100.", "rev-vdW-DF2 force constants of an adsorbate by finite differences in our DFT code, 4 runs (136 atoms): 780 to 970 s each on 16 vCPUs (AMD EPYC)."]}